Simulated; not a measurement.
{"formula": "TiOF", "space_group": "P2/m", "property": "a calculation that gave no result", "of": {"calculation": "magnetocrystalline anisotropy", "settings": {"functional": "r2SCAN", "self-consistent": false}}, "method": {"name": "magnetocrystalline anisotropy, for the crystal as relaxed in r²SCAN+U (U = 1.4 eV on Ti)", "program": "dft"}, "notes": ["The remaining notes are on the crystal's structure and ground state.", "r²SCAN+U can choose the wrong magnetic order, or give one to a crystal that really has none.", "A U can give moments to a compound with one d electron that really has none, as it does the metal SrVO₃, and VO₂, whose ions really pair.", "With a U, an order of the d orbitals can distort a crystal far more than it really does."], "structure": {"cell": {"a": 2.859, "b": 2.957, "c": 3.948, "beta": 91.86}, "sites": [["Ti", "1a", 0, 0, 0], ["O", "1e", 0.5, 0.5, 0], ["F", "1c", 0, 0, 0.5]], "relaxed_in": "r²SCAN+U (U = 1.4 eV on Ti)", "starting_structure": "a calculated one from the Materials Project"}, "ground_state": {"method": "r²SCAN+U", "program": "dft", "energy_above_hull_meV_per_atom": 65, "magnetic_order": "antiferromagnetic"}, "notes_on_the_results": {"notes": ["The anisotropy is not settled, since in r²SCAN the moments shrink to 0.00 μB or less, from 0.60 in the ground state.", "The remaining notes are on the crystal's structure and ground state.", "The crystal's relaxation began in space group P4/mmm with 3 atoms in the primitive cell, and didn't keep that symmetry.", "The crystal lies 65 meV per atom above another structure of this formula, one from our own calculations in space group Pmn2_1."]}, "run_times": {"this_calculation": ["r²SCAN single point with force-theorem magnetic anisotropy, stopped by an error (6 atoms, 250 k-points, spin-polarised): 12 s on 16 vCPUs (AMD EPYC).", "r²SCAN single point, 4 runs (6 atoms, spin-polarised): from 14 s (250 k-points) to 46 s (640 k-points) on 4 vCPUs (AMD EPYC), summing to 1.9 min.", "Together these used 11 vCPU-minutes."]}}